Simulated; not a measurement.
{"formula": "AgZn8Ga6", "space_group": "R-3", "property": "relaxed structure and formation energy", "method": {"name": "r²SCAN", "program": "dft", "known_error": "On alloys and other crystals with few anions or none in our tests, it missed measured formation enthalpies by 0.05 eV per atom and volumes by 1.5% on average. Its competing phases and elements may have used any of our builds. Put on one zero, their energies agreed within 0.13 meV per atom in nine of ten, but about one magnetic run in fifty ended in another state."}, "notes": ["DFT took every step of the relaxation. No distortion of lower symmetry was looked for, except any that an order of spins or orbitals brings, so the crystal may be unstable against one.", "The hull is built from a list of measured and predicted phases of these elements, in the same method. Most of those were relaxed by a learned potential and then loosely by DFT, which in a few left the potential's cell as it was.", "In our tests the cohesive energies of 22 transition metals missed by 0.4 eV per atom on average, and a compound carries its elements' errors in proportion.", "The states at the Fermi level are averaged over about 0.1 eV.", "A label such as Zn1 counts that element's sites, in the structure's order.", "The formation energy is relative to fcc Ag, hcp Zn and α-Ga.", "Our list of phases has no other structure of this formula, so none was compared."], "caution": "Some of these results are doubtful; see the notes after them.", "values": {"formation_energy_eV_per_atom": 0.121, "energy_above_hull_meV_per_atom": 134, "cohesive_energy_eV_per_atom": 1.99, "band_gap_eV": 0.0, "states_at_fermi_level_per_eV_per_atom": 0.3, "unenhanced_sommerfeld_coefficient_mJ_per_K2_per_mol_of_atoms": 0.7, "density_g_per_cm3": 6.89, "volume_Å3_per_atom": 16.87, "magnetic_order": "none", "dimensions_of_bonding": 3, "is_polar": false, "nearest_neighbours_Å": {"Zn–Ga": 2.53, "Ag–Zn": 2.62}, "neighbours": {"Ag": "8 Zn (6 at 2.62 and 2 at 2.65 Å)", "Zn1": "1 Ag at 2.65 Å, 6 Zn (3 at 2.78 and 3 at 2.88 Å) and 3 Ga at 2.83 Å", "Zn2": "4 Ga at 2.53 to 3.04 Å, 3 Zn (1 at 2.53, 1 at 2.78 and 1 at 2.88 Å) and 1 Ag at 2.62 Å", "Ga": "5 Zn at 2.53 to 3.04 Å and 5 Ga (2 at 2.76, 2 at 2.84 and 1 at 2.86 Å)"}, "shortest_distances_of_other_pairs_Å": {"Ag–Ga": 3.87}, "lowest_mixture_of_other_formulas": [{"formula": "AgZn5", "space_group": "P-62m", "share_of_atoms": 0.4, "formation_energy_eV_per_atom": -0.032, "structure_is_from": "OQMD"}, {"formula": "Ga", "share_of_atoms": 0.4}, {"formula": "Zn", "share_of_atoms": 0.2}], "energy_above_that_mixture_meV_per_atom": 134, "lower_form_from_a_second_start": {"space_group": "R-3", "cell": {"a": 7.713, "c": 14.402}, "sites": [["Ag", "3a", 0, 0, 0], ["Zn", "6c", 0, 0, 0.2001], ["Zn", "18f", 0.0075, 0.3397, 0.528], ["Ga", "18f", -0.0307, 0.1916, 0.36]]}}, "structure": {"cell": {"a": 8.499, "c": 12.132}, "sites": [["Ag", "3a", 0, 0, 0], ["Zn", "6c", 0, 0, 0.2185], ["Zn", "18f", 0.0381, 0.4151, 0.571], ["Ga", "18f", 0.0329, 0.2072, 0.4082]], "relaxed_in": "r²SCAN", "before_relaxation": {"source": "a calculated one from the Alexandria database", "space_group": "R-3", "cell": {"a": 8.572, "c": 12.48}, "sites": [["Ag", "3a", 0, 0, 0], ["Zn", "6c", 0, 0, 0.2167], ["Zn", "18f", 0.0387, 0.4134, 0.5703], ["Ga", "18f", 0.0334, 0.2065, 0.4069]]}}, "notes_on_the_results": {"notes": ["Started from a learned potential's guess instead, DFT relaxes the crystal into another form, with space group R-3 and 16.49 Å³ per atom, which is 32 meV per atom lower, and which the energy above the hull doesn't count.", "Neighbours in that form: Ag has 8 Zn (2 at 2.88 and 6 at 3.21 Å) and 6 Ga at 3.06 Å. Zn1 has 6 Zn (3 at 2.61 and 3 at 2.67 Å), 3 Ga at 2.81 Å and 1 Ag at 2.88 Å. Zn2 has 4 Ga (2 at 2.59, 1 at 2.63 and 1 at 2.97 Å), 5 Zn at 2.61 to 2.71 Å and 1 Ag at 3.21 Å. Ga has 5 Zn at 2.59 to 2.97 Å, 5 Ga (2 at 2.79, 1 at 2.83 and 2 at 3.13 Å) and 1 Ag at 3.06 Å.", "The other values and the later notes are of the crystal, and not of that form.", "No lower state came from starting with parallel spins."]}, "run_times": {"relaxation_and_ground_state": ["The learned potential PET-MAD, first guess at the structure, which DFT may not use (15 atoms): 20 s on 4 vCPUs (AMD EPYC).", "r²SCAN single point, 4 runs (15 atoms): from 9 s (162 k-points, light settings) to 11 s (50 k-points, spin-polarised) on 4 vCPUs (AMD EPYC), summing to 40 s.", "r²SCAN single point, 6 runs (15 atoms): from 5 s to 19 s (both of those: 162 k-points, spin-polarised, light settings) on 16 vCPUs, summing to 60 s.", "r²SCAN relaxation, 5 runs (15 atoms): from 5 s (81 k-points, 5 steps) to 22 s (448 k-points, 9 steps) on 16 vCPUs (AMD EPYC), summing to 78 s.", "r²SCAN single point with band energies (15 atoms, 6×6×6 k-mesh, bands at 156 k-points): 22 s on 16 vCPUs (AMD EPYC).", "Together these used 47 vCPU-minutes."]}}